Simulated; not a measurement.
{"formula": "LiGaO2", "space_group": "Pna2_1", "property": "the band gap in the modified Becke–Johnson potential, a semilocal stand-in for a hybrid", "method": {"name": "the mBJ potential, starting from the crystal as relaxed in r²SCAN", "program": "VASP 6.6.1", "run_in": "mBJ", "in_general": "Tran and Blaha's potential (2009) is made for gaps. It is self-consistent on the ground state's structure and magnetic order, without spin–orbit coupling. In our tests against measured gaps, it erred by 0.2 eV without bias for 29 common s–p semiconductors, where r²SCAN was 0.55 too low. mBJ averaged 0.7 too low for wide-gap insulators, 0.4 for empty d shells and 1.3 for copper(I). Open d shells can be far off. VASP gives the potential and its levels, and our own scripts find the band edges.", "caveats": ["The authors of mBJ fitted its two parameters to the measured band gaps of 23 solids, and this crystal may have been among them."]}, "structure": {"cell": {"a": 5.394, "b": 6.35, "c": 5.007}, "sites": [["Li", "4a", 0.0821, 0.1243, 0], ["Ga", "4a", 0.0828, 0.6261, -0.0042], ["O", "4a", 0.07, 0.6133, 0.6258], ["O", "4a", 0.0911, 0.1374, 0.6053]], "relaxed_in": "r²SCAN", "starting_structure": "a measured one from the Crystallography Open Database"}, "values": {"band_gap_in_mBJ_in_eV": 5.55, "excess_of_the_least_direct_gap_over_the_band_gap_in_mBJ_in_eV": 0}, "notes_on_the_results": {"notes": ["Band gap in mBJ, by VASP, on the structure that r²SCAN gave: 5.55 eV, direct, at Γ.", "The potential's strength c, which follows from the cell's mean of |∇ρ|/ρ, is 1.43. Becke and Johnson's own potential has c = 1.", "Band gap in r²SCAN itself, by our DFT code in the ground state: 3.97 eV, direct, at Γ."]}, "run_times": {"this_calculation": ["VASP, mBJ ground state and band-edge search (16 atoms, 54 k-points): 2.2 min on 16 vCPUs (AMD EPYC)."]}}